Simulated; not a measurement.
{"film": "amorphous In–Ga–Zn oxide (In:Ga:Zn = 1:3:2)", "defect": "one H in an oxygen vacancy", "series": "Single H atoms in oxygen vacancies in amorphous In–Ga–Zn oxide (In:Ga:Zn = 1:3:2), from site to site", "method": "Plane-wave PAW DFT in our DFT code, at the one k-point (¼, ¼, ¼) and at the film's own fixed lattice. r²SCAN found the structures, with the middle of a smooth cutoff at 330 eV in the searches and then at 540 eV. HSE06, DD-PBE0 and HISS are single points at those structures, at 510 eV. DD-PBE0 has 1/ε∞ = 0.294 of exact exchange, by the film's calculated ε∞, and HISS is a double range-separated hybrid. An even number of electrons was relaxed without spin, and then tested for a lower magnetic state in r²SCAN, but in the hybrids only at saddles with a narrow gap. \"HSE06, relaxed\" is no single point, but has each structure converged again in HSE06. At each charge DFT relaxed starting structures about the site, and for a full shell that stayed there a learned potential proposed more. The lowest form at the site was taken, which needn't be the lowest in the cell. Where hops were searched, it then settled, step by step, into any lower minimum that it reaches with its electrons kept, either over less than 0.2 eV or, if that minimum is no hop away, by a way no higher than its lowest hop. Values are for the settled form unless they say otherwise. Only forms with the H on metal were searched, and a hydroxyl beside trapped electrons may lie lower. Further electrons count as the defect's if a metal within 4.2 Å of the H has a good share of them, so their trap may be a new bond beside it. Some starts at −1 moved metals or an O by 1 to 3 Å to make room for one, and how fast such a form arises is unknown. The learned potential followed up only the first round of those starts, and only where that gave a new or lower form. A formation energy has the Fermi level at the conduction edge, counts O from ½O₂ and H from ½H₂ at rest, and has Kumagai and Oba's correction for a charge's images. A level (q/q′) is the Fermi level at which those charges tie. Levels are counted from the same method's conduction edge in the perfect cell, with its atoms at rest, so a negative one is in the gap and a positive one in the band. That edge is at Γ, from a 2×2×2 mesh. Electrons that spread over more than a quarter of the atoms are the band's, and give no value. Atoms' shares and charges, lengths and harmonic wavenumbers are r²SCAN's. A free energy adds the ideal gas and three modes for each atom that comes or goes, and no other change in the film's vibrations or edges. To see whether the glass itself had relaxed, each full shell's form was undone, with any missing O put back in the best of up to 25 holes. A form one hop away wasn't, and may include such a gain. It's the end of one of the lowest few hops, and others may end lower. In, Ga and Zn count as bonded to O within 2.65, 2.35 and 2.5 Å, and to H within 2.45, 2.2 and 2.25. A bond to O is broken or made if it passes that by 0.15 Å on both sides. Coordinates are in Å from the O, the vacant site, the H or the middle of two H.", "film's_making": "The film is modelled by 8 cubic, periodic and stoichiometric cells of 168 atoms, with no surface and no hydrogen of their own. A learned potential cooled each from a melt, at 10 K/ps from 1,900 to 700 K, at no pressure. r²SCAN relaxed the cells to zero pressure, though a cube keeps a shear stress of about 1 GPa, and aged them: it put a vacancy (neutral, and +2) or a proton at each O, or a hydride beside each metal atom, relaxed, undid that and relaxed again, and kept any form that was over 0.04 eV lower with no O–O or metal–metal bond. A wider search can still find lower ones. A sputtered or ALD film isn't made so, and its structure may differ.", "known_errors": "At 34 sites r²SCAN's search was repeated with twice the effort and another seed. Of their 60 forms, 49 kept their energy within 0.05 eV. Seven came out lower, by up to 0.4 eV (about 30% of r²SCAN's gap), and four higher, by up to 0.75. Forms in five compositions were relaxed again in cells eight times as large, in r²SCAN at the lower cutoff and with no new search. Some bare vacancies then gave their electrons to the band, and fell by 0.4 to 1.5 eV (30% of r²SCAN's gap or more), so the small cell can hold forms that a film wouldn't. They were all three neutral ones whose filled level lay within 0.3 eV of the conduction edge, three of 13 from there to 0.7, and seven of nine at +1 within 0.6, but none of 13 deeper forms. With electrons kept at the defect, 39 levels moved by 0.05 eV (root mean square; 4% of that gap), and 81 formation energies by 0.06, but 20 others, in which more than five atoms move over 0.5 Å, by 0.18 (15%). At the same structures, 16 r²SCAN levels differed in VASP by 0.04 eV, and 40 formation energies by 0.07 (root mean squares; 3 and 5% of the gap). From each method's conduction edge, 29 levels lay on average 0.57 eV higher in r²SCAN than in the RPA with G₀W₀'s edge, and 0.40 higher in HSE06 (19 and 14% of G₀W₀'s gap). DD-PBE0's and HISS's differed from the RPA's by 2 and 5% of it (root mean squares), though their gaps are 17% wider. Those tests were made before starts that rearrange the film were added at −1. With about twice the starts, that form's energy then stayed within 0.05 eV at 11 of 16 sites, fell at two, by up to 0.7 eV (about half of r²SCAN's gap), and rose at three, by up to 0.5. In cells eight times as large, 20 forms with two electrons trapped beside one H were relaxed again too. Five of the nine whose filled level lay over r²SCAN's conduction edge or within 0.3 eV of it gave them to the band, but none of 11 deeper ones. With their electrons kept, their levels moved by 0.05 eV (root mean square; 3% of r²SCAN's gap). ", "lab_check": "We found no measured thermodynamic level or formation energy of this defect in an amorphous film, so those and their trends with composition are unchecked. In crystalline ZnO, r²SCAN makes H on an O site a shallow donor, as is observed. Five of hydrogen's harmonic wavenumbers in crystalline ZnO and In₂O₃ were 5.3% from measured ones in r²SCAN (root mean square, with the stretches' anharmonicity taken out), which just misses our bar of 5%. This defect's two were 8% low and 5% high. HSE06's gap of amorphous InGaZnO₄ is 21% under measured ones, and DD-PBE0's and HISS's are 8 to 9% over.", "cell": {"atoms": "In12 Ga36 Zn24 O96", "side_Å": 12.89, "film's_density_g/cm³": 5.48}, "site": "cell 5, site 123 (InGa2), an O that was chosen at random, apart from its cell's others", "that_O_in_the_perfect_film": {"its_metals_(and_how_many_O_each_has)": "Ga at 1.86 Å (4 O), Ga at 1.89 Å (5 O), In at 2.19 Å (5 O)", "Bader_charge_e": -1.33, "electron's_potential_energy_over_the_mean_at_O_eV": -0.1, "atoms_within_3.5_Å_xyz": "O 0.00 0.00 0.00; Ga -0.86 1.47 -0.76; Ga -0.02 -1.82 -0.50; In -1.33 -0.09 1.73; O -1.76 1.81 0.80; O -1.00 -2.19 1.15; Ga 2.57 -0.63 0.57; O 1.61 -2.22 0.64; O 1.19 -1.71 -1.94; O -1.96 0.78 -2.09; O 2.23 0.63 1.88; O -1.57 -2.12 -1.54; O 0.19 2.75 -1.47; Ga -2.81 -0.76 -1.51; Zn 2.00 -0.13 -2.67; O 3.20 0.23 -0.95; O -0.14 0.31 3.39"}, "cell's_gap_eV": {"r²SCAN": 1.63, "HSE06": 2.81, "DD-PBE0": 3.96, "HISS": 3.77, "HSE06, relaxed": 2.85}, "calculated_static_permittivity_in_the_correction": 11.3, "charges": [{"charge": "+1", "starting_structures": "26", "hydrogen_is": "H on metal", "hydrogen": [{"nearest_O_Å": 2.523, "its_metals": "Ga at 1.71 Å (4 O), In at 2.00 Å (4 O)", "Bader_charge_e": -0.48}], "from_the_chosen_site_Å": 0.19, "film's_change": {"furthest_move": "Ga by 1.40 Å", "move_over_0.5_Å": "1 Ga and 1 O", "bonds_broken": "1 Ga–O", "bonds_made": "2 Ga–O"}, "atoms_within_3.5_Å_xyz": "H 0.00 0.00 0.00; Ga 0.15 -1.62 -0.53; In -1.30 0.04 1.53; O -0.83 -2.12 1.08; O -1.80 1.87 0.57; O 1.77 -2.04 0.60; O -1.37 -1.82 -1.62; O 1.35 -1.49 -1.96; Ga 2.81 -0.52 0.57; O 2.32 0.75 1.81; Ga -2.65 -0.48 -1.57; O -1.97 1.11 -2.21; O -0.06 0.40 3.22; Ga -1.49 2.69 -1.12; O 0.29 2.90 -1.54; Zn 2.19 0.06 -2.72", "H's_wavenumbers_cm⁻¹": [1441, 1060, 686], "formation_energy_eV": {"r²SCAN": 3.74, "HSE06": 3.83, "DD-PBE0": 4.34, "HISS": 4.5, "HSE06, relaxed": 3.86}, "of_which_the_images'_correction_in_r²SCAN_eV": 0.1, "to_add_for_a_free_energy_eV": {"note": "Those two gases can't be in equilibrium together. In H₂, water sets a far lower potential for O, which wasn't calculated."}}, {"charge": "0", "starting_structures": "10, of which 8 gave electrons to the conduction band", "hydrogen_is": "H on metal", "hydrogen": [{"nearest_O_Å": 2.548, "its_metals": "Ga at 1.67 Å (4 O), In at 2.12 Å (4 O)", "Bader_charge_e": -0.49}], "trapped_electrons": {"of_the_highest_filled_level": "Ga with 3 O has 39% (and gains 0.58 e), Ga with 5 O has 5% (and gains 0.05 e)", "closest_of_those_metals": "Ga–Ga at 3.11 Å, against 4.94 in the perfect film"}, "from_the_chosen_site_Å": 0.13, "film's_change": {"furthest_move": "Ga by 1.84 Å", "move_over_0.5_Å": "1 Ga, 1 Zn and 5 O", "bonds_broken": "3 Ga–O and 1 Zn–O", "bonds_made": "3 Ga–O and 1 Zn–O"}, "trapped_electrons'_Kohn–Sham_level_eV": {"r²SCAN": -0.74, "HSE06": -1.37, "DD-PBE0": -2.4, "HISS": -2.03, "HSE06, relaxed": -1.36}, "formation_energy_eV": {"r²SCAN": 5.96, "HSE06": 5.95, "DD-PBE0": 6.06, "HISS": 6.45, "HSE06, relaxed": 5.94}}, {"charge": "−1", "starting_structures": "64, of which 28 gave electrons to the conduction band, 2 trapped their charge elsewhere in the film and 5 went to another place or bonding", "hydrogen_is": "H on metal", "hydrogen": [{"nearest_O_Å": 2.667, "its_metals": "Ga at 1.68 Å (3 O), Ga at 1.89 Å (4 O)", "Bader_charge_e": -0.5}], "trapped_electrons": {"of_the_highest_filled_level": "In with 3 O has 26% (and gains 0.82 e), Ga with 5 O has 11% (and gains 0.30 e)", "closest_of_those_metals": "In–Ga at 2.71 Å, against 5.70 in the perfect film"}, "from_the_chosen_site_Å": 0.36, "film's_change": {"furthest_move": "In by 2.77 Å", "move_over_0.5_Å": "1 In, 3 O, 1 Zn and 1 Ga", "bonds_broken": "3 In–O, 1 Ga–O and 1 Zn–O", "bonds_made": "1 In–O, 2 Ga–O and 2 Zn–O"}, "atoms_within_3.5_Å_xyz": "H 0.00 0.00 0.00; Ga -0.81 1.40 -0.45; Ga 0.02 -1.88 -0.19; O 1.17 -1.70 -1.68; O -1.45 1.97 1.16; O -1.89 0.91 -1.85; O -1.53 -1.98 -1.28; O 1.74 -2.10 0.83; O 0.30 2.72 -1.05; O -0.75 -2.48 1.37; Ga 2.72 -0.58 1.01; Zn 2.11 -0.14 -2.22; Ga -2.77 -0.61 -1.30; O 2.24 0.78 2.12; In 0.37 2.21 2.36; O 3.29 0.27 -0.58", "H's_wavenumbers_cm⁻¹": [1549, 831, 680], "trapped_electrons'_Kohn–Sham_level_eV": {"r²SCAN": -0.43, "HSE06": -1.06, "DD-PBE0": -2.04, "HISS": -1.56, "HSE06, relaxed": -1.22}, "formation_energy_eV": {"r²SCAN": 5.39, "HSE06": 4.94, "DD-PBE0": 4.53, "HISS": 4.94, "HSE06, relaxed": 4.9}, "of_which_the_images'_correction_in_r²SCAN_eV": 0.12, "to_add_for_a_free_energy_eV": {"note": "Those two gases can't be in equilibrium together. In H₂, water sets a far lower potential for O, which wasn't calculated."}}], "level_(+1/−1)_from_the_conduction_edge_eV": {"r²SCAN": 0.82, "HSE06": 0.56, "DD-PBE0": 0.09, "HISS": 0.22, "HSE06, relaxed": 0.52}, "stable_charge_at_the_conduction_edge,_before_any_hop": {"r²SCAN": "+1", "HSE06": "+1", "DD-PBE0": "+1", "HISS": "+1", "HSE06, relaxed": "+1"}, "those_methods_agree_on_it": true, "formation_energy_of_this_site's_vacancy_with_no_H,_before_any_settling_elsewhere,_by_charge_eV": {"+2": {"r²SCAN": 4.59, "HSE06": 4.95, "DD-PBE0": 6.0, "HISS": 6.17, "HSE06, relaxed": 5.01}, "0": {"r²SCAN": 4.28, "HSE06": 4.03, "DD-PBE0": 4.09, "HISS": 4.4, "HSE06, relaxed": 4.02}}, "energy_of_filling_it_from_H₂,_for_each_H,_with_electrons_at_the_conduction_edge_eV": {"from charge 0 to +1": {"r²SCAN": -0.54, "HSE06": -0.19, "DD-PBE0": 0.25, "HISS": 0.1, "HSE06, relaxed": -0.16}, "from charge +2 to +1": {"r²SCAN": -0.85, "HSE06": -1.12, "DD-PBE0": -1.66, "HISS": -1.67, "HSE06, relaxed": -1.15}}, "notes": ["At charge −1, a start in which the vacancy or its H went to another place or bonding lay 1.3 eV lower in the search.", "At charge −1, the film doesn't go back once the defect is undone, but in r²SCAN stays 0.82 eV over where it began."], "note_on_the_runs": "A run of rough relaxations has up to four, with the time of all and the steps of the longest.", "run_times": ["rough r²SCAN relaxations of a search, in our DFT code, 28 runs (168 atoms): 66 to 708 s each on 8 vCPUs (AMD EPYC).", "relaxations with a learned potential, and not DFT, 2 runs (168 atoms): 4 to 7 s each on one shared H100.", "rough r²SCAN relaxations of a search, in our DFT code, 30 runs (168 atoms): 140 to 2,452 s each on 4 vCPUs (AMD EPYC, Intel Xeon).", "r²SCAN relaxation and single point, in our DFT code, 5 runs (168 atoms): 201 to 696 s each on 8 vCPUs (AMD EPYC, Intel Xeon).", "single points in HSE06, DD-PBE0, HISS, with the search for lower states, in our DFT code, 2 runs (168 atoms): 42 to 50 s each on one H200.", "HSE06 relaxation and single point, in our DFT code, 2 runs (168 atoms): 24 to 25 s each on one H200.", "r²SCAN force constants by finite differences, in our DFT code, 3 runs (168 atoms): 272 to 344 s each on 8 vCPUs (AMD EPYC, Intel Xeon).", "single points in HSE06, DD-PBE0, HISS, with the search for lower states, in our DFT code, 2 runs (168 atoms): 72 to 118 s each on one H100.", "HSE06 relaxation and single point, in our DFT code, 2 runs (168 atoms): 29 to 66 s each on one H100.", "the molecule O₂ in each method, in our DFT code (2 atoms): 68 s on one H200.", "the molecule H₂ in each method, in our DFT code (2 atoms): 68 s on one H200.", "single points in r²SCAN, HSE06, DD-PBE0, HISS, with the search for lower states, in our DFT code (168 atoms): 118 s on one H200.", "single points in HSE06, with the search for lower states, in our DFT code (168 atoms): 45 s on one H100."]}